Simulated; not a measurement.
{"formula": "Cu(AsF6)2", "space_group": "P-1", "property": "orbital make-up of the electronic states", "method": {"name": "r²SCAN+U+rVV10 (U = 3 eV on Cu), with Löwdin's projections of the states", "program": "our DFT code", "known_error": "In our tests on eleven compounds of Cr to Ni, VASP's U, which acts on other orbitals than our DFT code's, gave the d states 1 to 9 points more of the valence edge, in one made the lowest empty state another band's, and moved the d states' centre up by up to 0.4 eV and the anion's p down by up to 0.6 in the five where those were compared, while another choice of orbitals often changes a share by 10 to 60% of itself."}, "notes": ["Our DFT code projects the states on free atoms' orbitals, made orthogonal by Löwdin's method, and our own script averages over energy, so counts and shares are approximate.", "A shell's centre is the mean energy of the middle 80% of its filled states, over all its element's atoms, and its marks are the means around their 10% and 90% points. Its count includes its share of the bonds, so a formally empty shell has one too.", "What a shell has below the lowest energy that is counted, as in the 2s bands of N, O and F, is left out, so its count can be short.", "Energies are from the valence-band top, and states are counted down to −12 eV, or −17 for As 4s. A shell may have gaps between its marks, so its centre is a mean and needn't be a level. Weight in a distant band can pull a mark far out, and the centre too.", "The U lowers the filled states of the shell that it acts on and raises the empty ones, so these figures depend on its size.", "The shares of the highest filled and the lowest empty state are means over any states that are degenerate with them. Those within 0.3 eV can differ, since a flatter band nearby can outweigh that state.", "The rest of the states lies in shells that aren't named, such as most elements' outer s, or in no orbital, as between the atoms. Most metals' empty p shells aren't projected on, so their neighbours' counts and shares take in part of that weight.", "The remaining notes are on the crystal's structure and ground state.", "In our tests on five chlorides and bromides, the gap in r²SCAN with a U was up to 1.5 eV too narrow. We have tested no fluoride, whose gap may be several eV too narrow.", "r²SCAN+U+rVV10 can choose the wrong magnetic order, or give one to a crystal that really has none."], "caution": "The crystal's structure or ground state is in some doubt; see the notes after the results.", "values": {"filled_shells": {"Cu 3d": {"electrons_per_atom": 9.1, "centre_eV": -2.64, "lower_mark_eV": -5.0, "upper_mark_eV": -0.6}, "As 4s": {"electrons_per_atom": 0.6, "centre_eV": -9.05, "lower_mark_eV": -9.2, "upper_mark_eV": -8.1}, "As 4p": {"electrons_per_atom": 0.9, "centre_eV": -5.12, "lower_mark_eV": -5.9, "upper_mark_eV": -2.9}, "F 2p": {"electrons_per_atom": 5.5, "centre_eV": -2.35, "lower_mark_eV": -5.6, "upper_mark_eV": -0.7}}, "shares_within_0.3_eV_of_the_valence_band_top_percent": {"Cu 3d": 50, "F 2p": 48, "the rest": 2}, "shares_within_0.3_eV_of_the_conduction_band_bottom_percent": {"Cu 3d": 81, "F 2p": 14, "As 4s": 1, "the rest": 4}, "shares_of_the_highest_filled_state_percent": {"F 2p": 51, "Cu 3d": 48, "the rest": 2}, "shares_of_the_lowest_empty_state_percent": {"Cu 3d": 80, "F 2p": 14, "As 4s": 1, "As 4p": 1, "the rest": 4}}, "structure": {"cell": {"a": 4.791, "b": 5.089, "c": 8.314, "alpha": 74.7, "beta": 89.18, "gamma": 64.36}, "sites": [["Cu", "1a", 0, 0, 0], ["As", "2i", 0.2341, 0.5079, 0.7373], ["F", "2i", 0.1572, 0.2773, 0.2796], ["F", "2i", 0.1998, 0.2576, 0.9379], ["F", "2i", 0.207, 0.265, 0.6401], ["F", "2i", 0.2775, 0.7198, 0.8699], ["F", "2i", 0.2942, 0.7353, 0.5674], ["F", "2i", 0.3632, 0.7236, 0.2072]], "relaxed_in": "r²SCAN+U+rVV10 (U = 3 eV on Cu)", "starting_structure": "a guess, made by putting other elements into another crystal's structure, and relaxing or resizing it with learned potentials"}, "ground_state": {"method": "r²SCAN+U+rVV10", "program": "our DFT code", "energy_above_hull_meV_per_atom": 0, "magnetic_order": "antiferromagnetic", "kind_of_order_is_decided_in_this_method": false}, "notes_on_the_results": {"notes": ["The remaining notes are on the crystal's structure and ground state.", "The magnetic order is undecided, since the lowest states are too close to rank with confidence.", "The gap depends on the order: in r²SCAN+U+rVV10 and on the same k-points, another state, with a net moment of 1.0 μB per formula unit, has a gap that is 0.16 eV narrower.", "The electrons with a U may settle in several states, and this is the lowest that a search found in this cell."]}, "run_times": {"this_property": ["Our DFT code, r²SCAN+U+rVV10 single point with density of states (30 atoms, 72 k-points, 588-point k-mesh for the density of states, spin-polarised): 3.5 min on 16 vCPUs (AMD EPYC)."]}}